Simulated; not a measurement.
{"formula": "LiClO4·H2O", "space_group": "C2/c", "property": "electronic permittivity and Born charges", "method": {"name": "HSE06 perturbation theory, with the ions held, on the structure from r²SCAN", "program": "dft", "known_error": "In our tests of HSE06 on 19 crystals without moments, the electronic permittivity was typically 2% from the measured one, and at worst 35% too low, but no tested crystal was molecular or hydrogen-bonded."}, "notes": ["The indices and the reflectance, at normal incidence, hold well below the gap and above the vibrations, and the polarisability is by Clausius and Mossotti's relation. A single permittivity is a mean over directions, and the single index and the reflectance follow from the mean electronic permittivity. The principal indices are listed lowest first, and the birefringence is their spread.", "Tensors have x along a and y in the plane of a and b, and a Born tensor is that of the atom at its site's listed position, with a row for each direction of the field. An element's sites are numbered in the structure's order.", "The structure's stability wasn't tested in HSE06.", "The remaining notes are on the crystal's structure and ground state.", "The gap in r²SCAN is typically 20 to 30% too narrow, by our tests."], "values": {"electronic_permittivity": 2.23, "refractive_index": 1.49, "principal_refractive_indices": [1.475, 1.503, 1.505], "birefringence": 0.03, "reflectance_below_the_gap": 0.039, "electronic_polarisability_Å3_per_formula_unit": 6.29, "electronic_permittivity_tensor": [[2.21, 0, -0.04], [0, 2.26, 0], [-0.04, 0, 2.24]], "born_charges_e": [{"site": "Li1", "mean": 1.2, "tensor": [[1.19, 0.14, -0.19], [0.01, 1.09, 0.05], [0.01, 0.16, 1.31]]}, {"site": "Li2", "mean": 1.22, "tensor": [[1.26, 0, -0.11], [0, 1.4, 0], [0.08, 0, 0.99]]}, {"site": "H1", "mean": 0.54, "tensor": [[0.45, 0.09, -0.04], [0.15, 0.54, -0.22], [-0.13, -0.17, 0.64]]}, {"site": "H2", "mean": 0.53, "tensor": [[0.47, -0.1, -0.05], [-0.09, 0.61, 0.16], [-0.06, 0.29, 0.5]]}, {"site": "Cl", "mean": 3.34, "tensor": [[3.31, 0.07, -0.02], [0.04, 3.39, 0.08], [-0.06, -0.09, 3.33]]}, {"site": "O1", "mean": -1.14, "tensor": [[-1.03, 0.5, -0.12], [0.53, -1.56, 0.29], [-0.14, 0.27, -0.83]]}, {"site": "O2", "mean": -1.2, "tensor": [[-1.02, 0.42, -0.05], [0.44, -1.65, 0.33], [-0.07, 0.4, -0.94]]}, {"site": "O3", "mean": -0.97, "tensor": [[-0.97, -0.08, -0.03], [-0.08, -0.94, 0.21], [-0.02, 0.22, -0.99]]}, {"site": "O4", "mean": -1.2, "tensor": [[-0.74, 0.07, 0.01], [0.09, -0.9, -0.03], [-0.01, 0.02, -1.96]]}, {"site": "O5", "mean": -1.12, "tensor": [[-1.69, -0.07, 0.45], [-0.03, -0.74, 0.03], [0.44, 0.06, -0.92]]}]}, "structure": {"cell": {"a": 14.248, "b": 5.31, "c": 10.289, "beta": 111.57}, "sites": [["Li", "4c", 0.25, 0.25, 0], ["Li", "4e", 0, 0.5706, 0.25], ["H", "8f", 0.0985, 0.451, 0.0169], ["H", "8f", 0.1409, 0.3575, 0.4392], ["Cl", "8f", 0.1297, 0.0497, 0.2086], ["O", "8f", 0.0668, 0.1689, 0.6566], ["O", "8f", 0.0696, 0.2766, 0.163], ["O", "8f", 0.1213, 0.4674, 0.9392], ["O", "8f", 0.1707, 0.0454, 0.3605], ["O", "8f", 0.2106, 0.0504, 0.1562]], "relaxed_in": "r²SCAN", "starting_structure": "a calculated one from the Materials Project"}, "ground_state": {"method": "r²SCAN", "program": "dft", "energy_above_hull_meV_per_atom": 34, "magnetic_order": "none"}, "run_times": {"this_property": ["HSE06 single point (36 atoms, 9 k-points): 61 s on 16 vCPUs (AMD EPYC).", "HSE06 DFPT permittivity and Born charges with their ground state (36 atoms, 9 k-points): 4.7 min on 16 vCPUs (Intel Xeon).", "Together these used 91 vCPU-minutes."]}}